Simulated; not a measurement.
{"formula": "Sr3(PO4)2", "space_group": "R-3m", "property": "the elastic constants, and the bulk, shear and Young's moduli, in a hybrid", "method": {"name": "small strains in a hybrid, starting from the crystal as relaxed in r²SCAN0", "program": "dft", "run_in": "r²SCAN0", "as_run": ["The DFT code strained the relaxed crystal in r²SCAN0. Its stresses are corrected for a coarse k-mesh by runs of r²SCAN."], "in_general": "The crystal is strained slightly along each independent direction, in the hybrid that relaxed it and its own magnetic order. Each cell's atoms are relaxed on a coarse k-mesh, and r²SCAN's change of stress on a fine one corrects for that, except in a magnetic or correlated insulator, or where a strain nearly closes r²SCAN's gap. The moduli are Hill's means at 0 K. The DFT code relaxes the crystal and each strained cell's atoms, and gives the stresses. Our own scripts combine them and fit the constants."}, "notes": ["The DFT code strained the relaxed crystal in r²SCAN0. Its stresses are corrected for a coarse k-mesh by runs of r²SCAN."], "values": {"bulk_modulus_in_GPa": 101, "shear_modulus_in_GPa": 52, "Young's_modulus_in_GPa": 133}, "structure": {"cell": {"a": 5.366, "c": 19.713}, "sites": [["Sr", "3a", 0, 0, 0], ["Sr", "6c", 0, 0, 0.2064], ["P", "6c", 0, 0, 0.4066], ["O", "6c", 0, 0, 0.3295], ["O", "18h", 0.1555, 0.8445, 0.5669]], "relaxed_in": "r²SCAN0", "starting_structure": "a measured one from the Crystallography Open Database"}, "notes_on_the_results": {"notes": ["Elastic constants in GPa (atoms relaxed under strains of about 1%, x along a and y in the plane of a and b): C₁₁ = 166, C₁₂ = 68.2, C₁₃ = 57.2, C₃₃ = 211, C₄₄ = 50.2, C₁₄ = −11.3.", "A polycrystal, by Hill's mean: bulk modulus 101 GPa, shear modulus 52.0 GPa, Young's modulus 133 GPa, Poisson's ratio 0.28.", "Held at r²SCAN0's lattice and not its own, and with its atoms relaxed, r²SCAN gives a bulk modulus of 105 GPa and a shear modulus of 53.7 GPa."]}, "run_times": {"this_calculation": ["r²SCAN relaxation in a fixed cell for the elastic constants (13 atoms, 128 k-points, 5 steps): 13 s on 4 vCPUs (AMD EPYC).", "r²SCAN relaxation in a fixed cell for the elastic constants, 4 runs (13 atoms, 128 k-points, 5 steps): 7 to 12 s each on 16 vCPUs, summing to 34 s.", "r²SCAN0 relaxation in a fixed cell for the elastic constants, 4 runs (13 atoms, 25 k-points): from 10 s (4 steps) to 13 s (3 steps) on 16 vCPUs, summing to 45 s.", "r²SCAN single point for the elastic constants, 8 runs (13 atoms): from 4 s (25 k-points) to 8 s (128 k-points) on 4 vCPUs (AMD EPYC), summing to 48 s.", "Together these used 25 vCPU-minutes."]}}